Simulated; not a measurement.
{"material": "amorphous SiO₂/largely crystalline HfO₂ with an oxide layer of 75% Zr and 25% Al", "family": "dipole layers between amorphous silica and largely crystalline hafnia", "design": {"dopant": "Zr", "codopant": "Al", "share": 25}, "added_cations_1e14_per_cm2": {"Al": 1.81, "Zr": 5.44}, "method": "Learned potentials made this structure. NEP89 quenched the two films, and PET-MAD relaxed them, and then, with every mass set to 25 u, melted the middle of the stack at 5000 K, held it at 3200 K for 4.5 ps, cooled it to 1400 K in 9 ps and then to 100 K, and relaxed it. r²SCAN at 500 eV (PAW, Γ point, dipole correction) then relaxed it for up to 12 steps, towards 0.12 eV/Å. Atoms tagged 0 stayed where the potentials put them, and those tagged 2 moved as one body. The undoped stacks' and crystalline oxides' values were calculated beforehand in the DFT code, with the same PAW files. A threshold shift is the vacuum step of a blank, which is the same stack with a layer of HfO₂, less this stack's.", "check_against_measurements": "This method missed its check: for six elements, differences between mean shifts were 0.32 V off, where 0.25 was allowed and predicting no change gives 0.44. That supports a large change's direction, and not its size. The other quantities are unchecked. Measured with Al alone, in other stacks: +40 mV for each 10¹⁴/cm² (Suarez-Segovia et al., IEEE Electron Device Letters), and +0.12 V for 0.56 nm of its oxide (Zheng et al., IEEE Transactions on Electron Devices, 2022). No measured shift was compared for Zr.", "limits": "There is no silicon channel, gate metal or fixed charge, and the layer was put at the interface by hand. The potentials have no explicit long-range electrostatics. PET-MAD's energies favour large dipoles more than r²SCAN's do, so it probably exaggerates differences between layers. The slab's free faces can set its gap. The melt's height is fixed by an assumed volume for each oxide, which the added thickness mostly repeats.", "note": "This is one small glass. Its step scatters from glass to glass by 0.6 to 1.2 V, depending on the layer, so only the mean of many is a prediction. A state's shares are as the DFT code divides it among the atoms, and another division would give other shares.", "zero_of_the_shifts": "The blank only adds HfO₂ to HfO₂, which should shift nothing, yet its vacuum step lies 0.26 ± 0.05 V from that of the stack with no layer, for an unknown cause. So the zero of these shifts is unsure by about that much, and those from the blank were mostly more negative than the measured ones. This layer's mean shift is negative from the blank and positive from the stack with no layer, so the calculation doesn't show which way it moves a threshold.", "threshold_shift_of_all_cells_V": {"mean": -0.049, "standard_error": 0.066, "cells": 128, "mean_from_the_stack_with_no_layer": 0.216}, "r2SCAN": {"vacuum_step_hafnia_less_silica_eV": -1.719, "slab_gap_eV": 3.991, "highest_filled_state_shares": {"O": 0.95, "Si": 0.0, "Hf": 0.02, "Zr": 0.03, "Al": 0.0}, "lowest_empty_state_shares": {"O": 0.38, "Si": 0.0, "Hf": 0.62, "Zr": 0.0, "Al": 0.0}, "threshold_shift_V": -0.111, "largest_force_left_eV_per_angstrom": 1.062, "dopants": {"Al": {"effective_coordination_number": 3.98, "oxygen_bond_angstrom": 1.78, "share_of_its_oxygens_on_Si": 0.5, "share_of_its_oxygens_on_Hf": 0.62}, "Zr": {"effective_coordination_number": 5.5, "oxygen_bond_angstrom": 2.097, "share_of_its_oxygens_on_Si": 0.41, "share_of_its_oxygens_on_Hf": 0.59}}, "Si_O_Si_bridges": 41, "oxygens_on_one_Si": 15, "O_O_bonds": 0}, "structure_from_the_learned_potentials": {"cell_angstrom": [10.5, 10.5, 29.0], "elements": "O O Si O O Si O O O O Si Si O Si O O Si Si Si O Si O O O Si Si O O O O Si Si O O O O Si O O O O O Si O Si Si O Si O O O O Si O O O O O O O O Si O Si Si Si O O Si O O O O O Hf O O O O O O Hf Hf Hf Hf O Hf Hf O O O O O O O Hf O Hf O O O O O O Hf O Hf Hf O O Hf O Hf O O O O O Hf Hf Hf O O Hf O O O Hf O O O Hf Hf O O Hf O O O O Hf Hf O O Zr Zr O Zr O Al O O Zr O O O Zr O O O O Al O Zr O O O", "tags": "10011100110111100111001010010100011010000001010000110001011001111111010121122121211112211111222221211221122211222122111111112222111221221211222211111111111111111111111", "positions_angstrom": [[9.149, 7.534, 11.978], [4.109, 6.675, 7.596], [1.584, 4.051, 8.119], [7.629, 6.494, 13.91], [6.182, 5.824, 11.571], [2.362, 4.78, 11.072], [2.352, 7.379, 5.843], [8.678, 5.124, 7.736], [3.412, 1.868, 10.629], [8.741, 3.617, 9.863], [1.629, 8.667, 6.564], [8.662, 7.68, 13.558], [0.826, 1.809, 16.407], [1.651, 8.886, 9.701], [3.921, 10.101, 12.992], [1.655, 8.47, 8.19], [7.398, 9.168, 8.652], [1.724, 0.431, 16.431], [5.134, 9.862, 11.925], [1.538, 0.936, 12.312], [3.836, 0.393, 6.421], [2.869, 3.189, 7.651], [6.784, 4.796, 16.211], [0.127, 3.354, 7.955], [2.317, 7.58, 12.193], [7.943, 5.652, 6.372], [7.91, 9.407, 5.552], [0.143, 8.467, 10.069], [6.96, 10.434, 7.732], [2.682, 8.143, 10.707], [5.672, 6.67, 8.016], [6.789, 10.482, 6.111], [5.194, 10.15, 5.871], [2.108, 10.43, 9.715], [3.792, 2.915, 16.622], [5.534, 3.272, 6.778], [9.358, 8.757, 10.956], [0.074, 8.82, 6.076], [6.182, 8.06, 8.712], [6.534, 6.389, 6.685], [7.602, 4.289, 5.5], [2.514, 9.981, 6.169], [3.943, 3.288, 6.422], [4.773, 10.219, 10.369], [9.007, 8.393, 6.278], [0.652, 10.242, 12.908], [3.984, 0.674, 8.027], [2.973, 6.073, 6.59], [8.116, 2.613, 7.403], [3.692, 1.853, 5.667], [8.134, 1.499, 11.168], [1.624, 4.446, 9.69], [9.042, 3.619, 8.251], [3.614, 4.779, 5.768], [7.008, 1.477, 5.467], [1.77, 6.086, 11.854], [8.846, 6.849, 5.725], [7.936, 3.549, 12.709], [2.057, 3.556, 12.099], [8.65, 8.45, 7.876], [5.913, 5.393, 8.984], [3.603, 0.576, 9.628], [5.745, 8.421, 12.092], [7.79, 3.067, 11.116], [2.668, 2.054, 12.078], [5.557, 4.857, 10.485], [7.906, 9.126, 13.541], [3.944, 4.862, 10.742], [7.038, 2.917, 6.237], [8.038, 9.306, 10.156], [1.665, 5.462, 7.341], [6.072, 0.565, 12.627], [0.443, 6.073, 23.527], [6.644, 6.012, 19.278], [10.338, 3.024, 17.91], [8.083, 7.814, 21.518], [5.363, 0.819, 21.713], [0.757, 1.94, 19.34], [8.128, 2.562, 23.472], [4.03, 9.81, 19.976], [0.438, 2.573, 23.532], [1.759, 6.152, 16.614], [3.51, 8.024, 19.275], [9.375, 0.97, 15.953], [3.195, 4.606, 18.952], [0.436, 9.575, 23.533], [6.836, 4.313, 23.1], [4.825, 2.046, 18.004], [2.426, 7.846, 15.953], [3.682, 5.626, 17.223], [4.922, 5.085, 14.131], [9.432, 6.425, 19.894], [8.084, 4.311, 21.514], [8.128, 9.559, 23.478], [5.363, 4.318, 21.71], [1.585, 7.824, 23.104], [0.113, 0.821, 21.716], [2.224, 0.678, 19.558], [2.833, 7.83, 21.517], [6.475, 2.163, 19.639], [5.276, 4.066, 18.458], [8.083, 0.81, 21.52], [5.363, 7.822, 21.712], [8.82, 3.706, 19.016], [3.645, 8.864, 14.75], [0.111, 7.823, 21.717], [4.248, 2.569, 21.999], [6.834, 7.814, 23.103], [3.598, 2.466, 19.607], [5.67, 2.544, 14.761], [1.583, 0.823, 23.107], [8.133, 6.058, 23.473], [9.499, 2.568, 22.001], [4.824, 8.141, 17.823], [5.687, 2.567, 23.527], [2.879, 9.575, 23.477], [5.381, 7.717, 15.346], [1.661, 9.236, 19.359], [7.758, 7.667, 19.374], [0.294, 7.771, 19.226], [7.65, 0.564, 19.231], [9.04, 1.186, 17.984], [6.748, 9.334, 19.372], [7.061, 4.09, 19.65], [2.834, 4.321, 21.514], [2.884, 6.074, 23.468], [2.881, 2.576, 23.476], [9.501, 6.067, 22.001], [2.874, 0.575, 17.638], [6.237, 0.628, 17.616], [4.123, 6.128, 19.94], [9.497, 9.57, 22.004], [6.832, 0.814, 23.104], [9.343, 9.235, 19.748], [5.69, 6.067, 23.524], [4.251, 6.07, 21.995], [9.081, 3.062, 16.113], [0.113, 4.318, 21.716], [1.955, 6.666, 18.848], [7.35, 7.495, 17.365], [1.588, 4.321, 23.102], [4.246, 9.571, 22.002], [5.686, 9.566, 23.53], [2.834, 0.828, 21.52], [5.741, 6.726, 13.254], [5.771, 6.087, 17.197], [2.462, 0.028, 15.087], [8.165, 0.486, 12.886], [1.383, 8.769, 12.91], [9.836, 8.547, 16.168], [2.025, 4.893, 15.145], [3.538, 7.424, 13.237], [7.425, 3.5, 14.734], [10.414, 7.325, 17.317], [3.631, 2.159, 13.404], [8.372, 9.616, 16.314], [6.302, 9.218, 16.661], [7.912, 1.428, 14.613], [0.424, 9.918, 16.627], [10.202, 0.294, 14.101], [9.855, 7.731, 14.643], [4.974, 1.04, 14.016], [6.244, 3.392, 10.642], [3.668, 3.793, 14.811], [5.133, 10.274, 15.304], [9.879, 10.066, 11.823], [1.365, 4.37, 17.986]]}, "structure_after_r2SCAN": {"cell_angstrom": [10.5, 10.5, 29.0], "elements": "O O Si O O Si O O O O Si Si O Si O O Si Si Si O Si O O O Si Si O O O O Si Si O O O O Si O O O O O Si O Si Si O Si O O O O Si O O O O O O O O Si O Si Si Si O O Si O O O O O Hf O O O O O O Hf Hf Hf Hf O Hf Hf O O O O O O O Hf O Hf O O O O O O Hf O Hf Hf O O Hf O Hf O O O O O Hf Hf Hf O O Hf O O O Hf O O O Hf Hf O O Hf O O O O Hf Hf O O Zr Zr O Zr O Al O O Zr O O O Zr O O O O Al O Zr O O O", "tags": "10011100110111100111001010010100011010000001010000110001011001111111010121122121211112211111222221211221122211222122111111112222111221221211222211111111111111111111111", "positions_angstrom": [[9.108, 7.5, 11.866], [4.109, 6.675, 7.596], [1.584, 4.051, 8.119], [7.608, 6.436, 13.841], [6.019, 5.75, 11.611], [2.317, 4.778, 11.037], [2.352, 7.379, 5.843], [8.678, 5.124, 7.736], [3.43, 1.914, 10.631], [8.723, 3.643, 9.852], [1.629, 8.667, 6.564], [8.628, 7.635, 13.433], [0.697, 1.962, 15.941], [1.675, 8.924, 9.676], [3.721, 10.056, 12.63], [1.655, 8.47, 8.19], [7.398, 9.168, 8.652], [1.504, 0.538, 15.932], [5.087, 9.961, 11.81], [1.448, 1.077, 12.226], [3.836, 0.393, 6.421], [2.869, 3.189, 7.651], [7.11, 4.863, 16.391], [0.127, 3.354, 7.955], [2.29, 7.563, 12.064], [7.943, 5.652, 6.372], [7.91, 9.407, 5.552], [0.18, 8.495, 10.064], [6.96, 10.434, 7.732], [2.722, 8.123, 10.612], [5.672, 6.67, 8.016], [6.789, 10.482, 6.111], [5.194, 10.15, 5.871], [2.142, 10.459, 9.728], [3.334, 3.265, 16.454], [5.534, 3.272, 6.778], [9.391, 8.791, 10.931], [0.074, 8.82, 6.076], [6.182, 8.06, 8.712], [6.534, 6.389, 6.685], [7.602, 4.289, 5.5], [2.514, 9.981, 6.169], [3.943, 3.288, 6.422], [4.883, 10.335, 10.244], [9.007, 8.393, 6.278], [0.758, 10.319, 12.993], [3.984, 0.674, 8.027], [2.973, 6.073, 6.59], [8.116, 2.613, 7.403], [3.692, 1.853, 5.667], [8.103, 1.561, 11.183], [1.559, 4.363, 9.704], [9.042, 3.619, 8.251], [3.614, 4.779, 5.768], [7.008, 1.477, 5.467], [1.678, 6.104, 11.732], [8.846, 6.849, 5.725], [7.866, 3.746, 12.614], [2.159, 3.623, 12.176], [8.65, 8.45, 7.876], [5.913, 5.393, 8.984], [3.622, 0.633, 9.609], [5.747, 8.519, 11.93], [7.753, 3.134, 11.088], [2.697, 2.076, 12.086], [5.493, 4.817, 10.431], [7.812, 9.051, 13.436], [3.882, 4.863, 10.645], [7.038, 2.917, 6.237], [8.067, 9.354, 10.144], [1.665, 5.462, 7.341], [5.975, 0.62, 12.632], [0.269, 6.284, 22.968], [6.5, 6.291, 18.983], [10.363, 3.223, 17.525], [7.909, 8.025, 20.959], [5.188, 1.03, 21.154], [0.914, 2.209, 18.828], [7.953, 2.773, 22.914], [4.001, 9.982, 19.396], [0.263, 2.784, 22.973], [1.471, 6.446, 16.237], [3.38, 8.165, 18.768], [9.203, 1.155, 15.696], [3.103, 4.681, 18.365], [0.262, 9.787, 22.975], [6.661, 4.525, 22.541], [4.987, 2.426, 17.343], [2.247, 8.144, 15.718], [3.455, 5.841, 16.682], [5.105, 5.306, 14.528], [9.337, 6.612, 19.385], [7.909, 4.522, 20.956], [7.953, 9.77, 22.92], [5.188, 4.53, 21.151], [1.411, 8.035, 22.546], [-0.062, 1.032, 21.157], [2.353, 0.902, 18.931], [2.659, 8.041, 20.959], [6.462, 2.473, 19.009], [5.18, 4.379, 17.865], [7.909, 1.022, 20.961], [5.188, 8.033, 21.153], [8.941, 3.877, 18.698], [3.472, 9.001, 14.402], [-0.064, 8.034, 21.159], [4.073, 2.78, 21.44], [6.659, 8.025, 22.544], [3.679, 2.618, 19.037], [5.563, 2.732, 15.117], [1.409, 1.035, 22.549], [7.958, 6.269, 22.914], [9.324, 2.779, 21.443], [4.743, 8.16, 17.377], [5.512, 2.778, 22.968], [2.704, 9.786, 22.919], [5.266, 7.89, 15.011], [1.58, 9.534, 18.932], [7.73, 7.744, 18.722], [0.217, 8.105, 18.904], [7.58, 0.739, 18.778], [9.036, 1.433, 17.699], [6.705, 9.463, 18.524], [7.091, 4.387, 18.942], [2.66, 4.533, 20.955], [2.709, 6.285, 22.909], [2.707, 2.788, 22.917], [9.326, 6.279, 21.442], [2.766, 0.62, 16.945], [6.283, 0.89, 17.114], [3.91, 6.265, 19.384], [9.322, 9.782, 21.446], [6.658, 1.025, 22.546], [9.192, 9.537, 19.306], [5.516, 6.278, 22.965], [4.076, 6.282, 21.437], [9.063, 3.26, 15.736], [-0.062, 4.53, 21.157], [1.772, 6.99, 18.321], [7.212, 7.565, 16.762], [1.414, 4.532, 22.544], [4.072, 9.782, 21.444], [5.511, 9.778, 22.972], [2.659, 1.039, 20.962], [5.733, 6.928, 13.13], [5.555, 6.269, 16.422], [1.934, 0.029, 14.444], [8.141, 0.434, 12.787], [1.412, 8.755, 12.833], [9.638, 8.75, 15.9], [1.817, 5.204, 14.71], [3.526, 7.337, 13.089], [7.423, 3.784, 14.658], [10.102, 7.554, 17.072], [3.692, 2.212, 13.42], [8.225, 9.815, 16.054], [6.171, 9.396, 16.46], [7.698, 1.6, 14.368], [0.229, 10.086, 16.357], [10.012, 0.398, 13.956], [9.852, 7.766, 14.479], [5.13, 1.32, 14.078], [6.19, 3.364, 10.591], [3.422, 4.111, 14.673], [4.811, 10.426, 15.123], [9.934, 10.038, 11.852], [1.204, 4.705, 17.505]]}, "run_times": ["melt and quench of 2 cells with the learned potential PET-MAD, 64 runs (167 atoms): 2,811 to 7,148 s each on 4 vCPUs (AMD EPYC, Intel Xeon).", "r²SCAN relaxation, 128 runs (167 atoms): 130 to 963 s each on 16 vCPUs (AMD EPYC, Intel Xeon).", "HSE06 single point, 4 runs (167 atoms): 444 to 1,041 s each on 16 vCPUs (AMD EPYC, Intel Xeon)."]}